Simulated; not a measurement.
{"material": "amorphous Si₇₂Y₂₈ oxynitride with 10% N", "family": "silicate glasses and oxynitrides", "design": {"base": "Si", "second": "Y", "second_percent": 28, "third": null, "third_percent": 0, "fourth": null, "fourth_percent": 0, "nitrogen": 10}, "nominal_atomic_percent": {"N": 6.39, "O": 57.53, "Si": 25.98, "Y": 10.1}, "method": "One cell of this glass, which learned potentials quenched from the melt and DFT then relaxed. One cell's values scatter about the glass's. Springs kept the hot anions from pairing. So fast a quench leaves more disorder than a real glass has, and the composition may really crystallise or unmix. VASP then calculated the cells in r²SCAN+rVV10 at one k-point, without spin. A cell counts as relaxed if no force is over 0.15 eV/Å. A learned potential proposes how the ions follow a strain or a field, and directions in which it slides are pinned. That can leave one cell's modulus a fifth too high. The moduli are Voigt's averages, an upper bound. Neighbours are counted within 1.32 times the cation's usual distance to its three nearest anions, and their means are over the cations. The mean bond length averages each kind of bond's median. The formation energy is from the elements' crystals and molecules, whose runs had their own cutoff and k-meshes, with no correction. The electrons' responses are plain r²SCAN's. The spectrum is of independent electrons on a finer mesh, with the empty bands raised by HSE06's shift. Tauc's line is fitted where α is 30,000 to 200,000 per cm, and no gap is given where it ends well below the cells' lowest transitions. The index is at 633 nm, from ε∞ in a finite field, with that spectrum's dispersion.", "check_against_measurements": {"summary": "Against measurements on dense films and bulk glasses of oxides and oxynitrides, this method's mean error, and its root-mean-square error in a change, were: density 1% low and 5% (45 cases); Young's modulus 18% low and 21% (29 cases); index 1% high and 3% (34 cases); dielectric constant κ 3% low and 37% (76 cases); Tauc gap 13% low and 23% (31 cases, and 1 with no value). Over amorphous materials of all sorts, they were 1% high and 2% for 50 bond lengths, and 1% high and 13% for 53 coordination numbers. No formation energy or thermal conductivity was compared.", "properties": {"density": {"bar": "met", "least_change_taken_as_resolved": "12%"}, "Young's modulus": {"bar": "missed, with an error in a change of 21% (23% among films), against a bar of 11% and 64% for predicting no change", "least_change_taken_as_resolved": "26%"}, "refractive index": {"bar": "missed, with an error in a change of 4.1% among films, against a bar of 3.5% and 19% for predicting no change", "least_change_taken_as_resolved": "7%"}, "dielectric constant κ": {"bar": "missed, with an error in a change of 37% (45% among films), against a bar of 15% and 90% for predicting no change", "least_change_taken_as_resolved": "57%"}, "Tauc gap": {"bar": "missed, with an error in a change of 23%, against a bar of 9% and 39% for predicting no change", "least_change_taken_as_resolved": "26%"}, "mean bond length": {"bar": "missed, with an error in a change of 2.7% among films, against a bar of 2% and 22% for predicting no change", "least_change_taken_as_resolved": "4%"}, "mean coordination number": {"bar": "missed, with an error in a change of 13% (15% among films), against a bar of 10% and 69% for predicting no change", "least_change_taken_as_resolved": "17%"}}}, "atoms_in_the_cell": {"N": 6, "O": 58, "Si": 26, "Y": 10}, "density_g_per_cm3": 3.273, "youngs_modulus_gpa": 90.86, "mean_coordination": 4.611, "mean_bond_length_angstrom": 1.9, "formation_energy_ev_per_atom": -3.012, "static_dielectric_constant": 7.761, "refractive_index": 1.686, "tauc_gap_ev": 5.557, "bulk_modulus_gpa": 56.267, "shear_modulus_gpa": 36.909, "electronic_dielectric_constant": 2.792, "hse06_gap_between_levels_at_gamma_ev": 5.199, "failures": [], "structure_from_the_learned_potential": {"cubic_cell_side_angstrom": 11.064, "positions_angstrom": {"N": [[7.468, 3.684, 3.779], [2.042, 3.104, 6.258], [7.903, 10.323, 1.492], [9.036, 7.886, 0.938], [0.632, 2.107, 1.616], [6.168, 10.328, 8.352]], "O": [[2.268, 8.012, 0.709], [2.789, 2.781, 3.527], [3.048, 4.697, 0.83], [1.015, 9.336, 9.756], [10.78, 1.544, 6.316], [4.527, 0.992, 9.786], [5.563, 7.846, 7.924], [3.642, 8.506, 9.653], [9.632, 4.281, 10.22], [9.178, 3.515, 1.767], [8.665, 5.43, 8.048], [9.527, 9.422, 4.978], [4.417, 9.319, 2.963], [3.519, 6.266, 7.988], [2.941, 8.598, 7.211], [0.341, 2.959, 4.195], [4.234, 7.419, 5.002], [10.802, 5.765, 1.132], [7.211, 1.838, 1.86], [6.852, 9.11, 5.158], [2.657, 10.632, 0.009], [10.175, 10.361, 7.749], [0.999, 1.004, 8.548], [10.365, 4.078, 6.383], [10.75, 10.032, 1.626], [4.298, 1.161, 1.393], [7.059, 0.914, 10.428], [6.09, 0.29, 3.954], [9.617, 10.059, 10.461], [1.652, 0.507, 3.599], [7.558, 8.369, 9.756], [7.757, 6.003, 10.552], [7.752, 3.387, 6.729], [2.046, 8.375, 3.79], [9.624, 1.215, 3.156], [4.371, 1.981, 5.39], [8.14, 8.724, 7.349], [10.76, 6.633, 9.676], [1.025, 4.341, 10.307], [3.846, 6.18, 2.836], [7.24, 3.681, 9.322], [3.597, 0.126, 7.381], [2.493, 2.141, 10.663], [6.337, 7.638, 1.089], [8.4, 5.631, 5.467], [10.869, 7.488, 2.953], [3.362, 3.948, 9.285], [6.064, 1.775, 7.974], [7.889, 0.159, 6.105], [8.569, 6.091, 2.886], [6.554, 4.317, 1.262], [3.637, 9.994, 5.202], [1.248, 10.483, 6.314], [9.4, 1.33, 0.503], [4.039, 4.662, 4.989], [5.144, 5.762, 9.928], [6.2, 6.081, 3.996], [5.302, 4.261, 7.644]], "Si": [[8.305, 4.877, 9.558], [3.302, 3.19, 5.088], [0.194, 0.32, 7.281], [8.866, 4.635, 6.639], [3.575, 8.657, 4.168], [9.769, 6.777, 2.028], [7.669, 5.318, 4.043], [4.589, 6.002, 4.262], [2.474, 3.824, 10.714], [3.956, 7.816, 8.216], [6.047, 0.628, 9.226], [3.573, 0.933, 0.037], [8.228, 9.617, 5.892], [7.584, 7.496, 0.087], [2.77, 10.07, 6.62], [2.377, 9.023, 10.546], [0.394, 2.968, 5.824], [1.284, 2.054, 3.169], [10.035, 2.127, 1.863], [7.835, 0.776, 0.778], [6.808, 8.82, 8.359], [7.563, 3.446, 2.1], [4.395, 5.119, 8.718], [6.601, 3.309, 7.89], [10.832, 5.326, 10.563], [9.335, 9.591, 0.938]], "Y": [[1.767, 6.66, 2.171], [4.008, 0.67, 3.416], [0.2, 9.742, 3.738], [6.583, 9.226, 2.982], [5.09, 5.743, 0.977], [2.887, 2.031, 8.088], [7.914, 1.536, 4.33], [0.331, 0.345, 10.803], [5.65, 0.041, 6.192], [10.062, 8.584, 8.975]]}}, "structure_relaxed_by_dft": {"cubic_cell_side_angstrom": 11.011, "positions_angstrom": {"N": [[7.453, 3.664, 3.788], [2.023, 3.117, 6.255], [7.887, 10.266, 1.475], [9.005, 7.844, 0.912], [0.659, 2.18, 1.599], [6.153, 10.242, 8.307]], "O": [[2.29, 7.911, 0.677], [2.798, 2.807, 3.538], [3.014, 4.647, 0.863], [1.021, 9.287, 9.691], [10.683, 1.568, 6.253], [4.506, 0.933, 9.742], [5.519, 7.768, 7.823], [3.644, 8.482, 9.57], [9.589, 4.228, 10.142], [9.123, 3.515, 1.75], [8.565, 5.436, 8.036], [9.428, 9.386, 4.882], [4.418, 9.294, 2.928], [3.453, 6.209, 7.957], [2.871, 8.532, 7.143], [0.341, 3.013, 4.179], [4.222, 7.416, 4.996], [10.747, 5.718, 1.106], [7.194, 1.816, 1.872], [6.771, 9.084, 5.185], [2.652, 10.548, 0.05], [10.091, 10.296, 7.65], [0.97, 1.005, 8.474], [10.313, 4.107, 6.39], [10.737, 9.978, 1.577], [4.299, 1.182, 1.393], [7.035, 0.916, 10.374], [6.096, 0.308, 3.946], [9.573, 10.018, 10.37], [1.656, 0.543, 3.573], [7.502, 8.267, 9.694], [7.722, 5.926, 10.585], [7.715, 3.375, 6.702], [2.039, 8.355, 3.745], [9.64, 1.206, 3.133], [4.354, 1.982, 5.424], [8.112, 8.632, 7.299], [10.726, 6.582, 9.595], [1.03, 4.294, 10.218], [3.809, 6.157, 2.855], [7.182, 3.636, 9.298], [3.562, 0.098, 7.371], [2.468, 2.084, 10.606], [6.298, 7.606, 1.114], [8.355, 5.65, 5.454], [10.812, 7.45, 2.937], [3.377, 3.897, 9.279], [6.016, 1.748, 7.937], [7.864, 0.167, 6.112], [8.524, 6.058, 2.858], [6.469, 4.271, 1.283], [3.614, 9.97, 5.163], [1.217, 10.455, 6.234], [9.378, 1.334, 0.491], [4.046, 4.66, 5.017], [5.124, 5.765, 9.886], [6.176, 6.075, 3.975], [5.27, 4.242, 7.606]], "Si": [[8.239, 4.837, 9.539], [3.294, 3.197, 5.106], [0.155, 0.333, 7.205], [8.805, 4.647, 6.627], [3.566, 8.635, 4.127], [9.724, 6.736, 2.001], [7.637, 5.303, 4.03], [4.574, 5.994, 4.272], [2.455, 3.767, 10.688], [3.912, 7.762, 8.137], [6.024, 0.592, 9.182], [3.565, 0.901, 0.05], [8.183, 9.569, 5.88], [7.538, 7.444, 0.101], [2.73, 10.019, 6.572], [2.38, 8.959, 10.487], [0.384, 2.996, 5.811], [1.291, 2.097, 3.156], [10.015, 2.147, 1.837], [7.815, 0.775, 0.775], [6.767, 8.726, 8.294], [7.511, 3.425, 2.109], [4.366, 5.091, 8.693], [6.557, 3.279, 7.855], [10.788, 5.277, 10.487], [9.31, 9.542, 0.903]], "Y": [[1.743, 6.612, 2.18], [4.015, 0.701, 3.413], [0.202, 9.731, 3.696], [6.582, 9.184, 2.988], [5.034, 5.725, 0.995], [2.883, 2.013, 8.055], [7.946, 1.518, 4.345], [0.35, 0.345, 10.712], [5.619, 0.045, 6.17], [10.023, 8.524, 8.898]]}}, "run_times": ["melt and quench on the learned potential PET-MAD-S 1.6 (with VASP's single points, to correct its pressure), 6 runs (97 to 102 atoms): 4,590 to 4,998 s each on 4 vCPUs (AMD EPYC).", "r²SCAN+rVV10 relaxation in VASP, 6 runs (97 to 102 atoms): 293 to 845 s each on 16 vCPUs (AMD EPYC).", "r²SCAN response to a field in VASP, 4 runs (97 to 102 atoms): 978 to 2,554 s each on 16 vCPUs (AMD EPYC, Intel Xeon).", "r²SCAN+rVV10 force constants in VASP, 4 runs (97 to 102 atoms): 621 to 812 s each on 16 vCPUs (AMD EPYC).", "r²SCAN+rVV10 elastic constants in VASP, 6 runs (97 to 102 atoms): 613 to 1,175 s each on 16 vCPUs (AMD EPYC, Intel Xeon).", "HSE06 levels in VASP, 4 runs (97 to 102 atoms): 125 to 207 s each on 16 vCPUs (AMD EPYC, Intel Xeon).", "r²SCAN optical spectrum in VASP, 4 runs (97 to 102 atoms): 439 to 636 s each on 16 vCPUs (AMD EPYC, Intel Xeon)."]}